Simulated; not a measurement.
{"title": "The residual resistivity of Ni5Al3 (space group Cmmm) with vacancies on sites of Ni, 6.2 for each 100 of all its sites, which is 10% of its Ni sites", "composition, at.%": {"Al": 40.0, "Ni": 60.0}, "the perfect crystal": "Ni5Al3 (space group Cmmm), Cmmm (65)", "series": ["The residual resistivity of Ni5Al3 (space group Cmmm) with vacancies on sites of Ni", "The residual resistivity of Ni5Al3 (space group Cmmm) with defects, about 6 for each 100 of all the crystal's sites", "The residual resistivity of aluminides with vacancies on sites of the other element, about 6 for each 100 of all the crystal's sites"], "method": "The Kubo–Greenwood formula, summed by our own script on the levels and velocities of plane-wave PAW DFT in VASP 6.6.1, in r²SCAN, PBEsol and LDA, all on structures that PBEsol relaxed at 400 eV on 2×2×2 k-points. Each method has one self-consistent run on each cell, on 8 other inequivalent k-points, at 400 eV, with a Gaussian smearing of 0.1 eV and the PBE PAW datasets Al and Ni. These cells have no spin, since PBEsol, begun with parallel moments, had kept none over 0.15 μB by the end of its relaxation, though its iterations can lose weak ones. A periodic cell conducts perfectly by itself, so each one's conductivity, as a mean over directions, was summed with an added scattering rate η of 0.1 to 0.5 eV (a Lorentzian's half width), and fitted to 1/(ρ + aη) + cη. The result is the cells' mean ρ, and the extrapolation is our own. The atoms are at rest, so it leaves out phonons, as well as grain boundaries, surfaces, spin–orbit coupling and localisation beyond the cell.", "structures found by": "Three supercells of different shapes each had 72 Al and 120 Ni sites. In each, 12 random Ni atoms were taken out. Each cell was shaken and relaxed on the learned potential PET-MAD, and PBEsol then relaxed its atoms and its cell. The disorder is frozen in, and wasn't annealed. We didn't calculate whether the crystal would hold so much, or would hold it in this form, so a real film may instead have other defects, clusters or a second phase.", "our tests": "We compared about 680 of our results with about 3 defects for each 100 sites, in PBEsol, with the dilute limit by another method and program, which they needn't match exactly. In hosts with ample carriers, about 530 defects with no spin gave a median of 0.99 times that limit, with four fifths between 0.78 and 1.22 times, and all between 0.3 and 2.5. Another 70 weak scatterers, whose limit is under 5 µΩ·cm, gave 0.8 to 2.3 times, and 34 that were run with spin 0.2 to 1.9. In semimetals and other hosts with few carriers, 46 gave 0.1 to 3.3 times. That leaves out the cases that we call unresolved and ten whose guests lay in another place, and no larger amount was compared. The functionals share these errors, so their spread is no bound on them.", "lab check": "This method narrowly passed its lab check on crystals. r²SCAN (or PBEsol, for three with moments) was off by a factor of 1.32 on average, where our limit for passing is 1.35, against the measured residual resistivities of 21 crystals with 2 to 26% of vacancies or solutes. It gave 0.6 to 1.3 times the measured value, but 3.5 times for one nitride whose perfect crystal is unstable. It put in the right order all ten pairs that differ only in amount, and whose measured values differ by over 20%. None had interstitials or exchanged atoms, and none was of NiAl, TiN, Ru, Mo, Rh or Ir.", "doubts": ["The perfect crystal should give zero, but gives 8.8 µΩ·cm in r²SCAN, 9.5 µΩ·cm in PBEsol and 9.3 µΩ·cm in LDA, as the fit can take low transitions between a crystal's own bands for scattering. This value may be too high by about as much.", "Some of these results are doubtful; see the notes after them."], "the methods' range, as % of their mean": 9, "each element's rough share of the states at the Fermi level within the atoms' spheres, in r²SCAN, %": {"Al": 6, "Ni": 94}, "the first cell": {"vectors, Å": [[6.118, 7.597, -7.636], [-9.158, 3.782, -7.636], [-3.044, 11.398, 7.651]], "atoms, Å": [["Al", -6.05, 11.4, -3.82], ["Al", -6.04, 9.3, -1.91], ["Al", -6.08, 13.52, -1.89], ["Al", -6.02, 11.44, -0.01], ["Al", 0.04, 16.94, -5.72], ["Al", -6.14, 13.51, 1.94], ["Al", -2.95, 15.18, -7.63], ["Al", -2.91, 13.14, -5.74], ["Al", -3.05, 17.31, -5.73], ["Al", -2.94, 15.14, -3.83], ["Al", -2.92, 13.08, -1.98], ["Al", -2.95, 17.28, -1.87], ["Al", -2.79, 15.27, 0.02], ["Al", -2.89, 12.96, 1.93], ["Al", 0.01, 5.86, -5.74], ["Al", -0.13, 19.11, -3.8], ["Al", -0.02, 16.96, -1.82], ["Al", -3.1, 2.14, -1.96], ["Al", -3.07, 7.54, -7.65], ["Al", -2.97, 5.44, -5.69], ["Al", -3.06, 9.64, -5.75], ["Al", -2.89, 7.47, -3.83], ["Al", -2.99, 5.48, -1.95], ["Al", -3.02, 9.68, -1.87], ["Al", -3.06, 7.59, 0.04], ["Al", 3.07, 13.07, -5.73], ["Al", -2.95, 9.78, 1.93], ["Al", -5.89, 3.69, -3.84], ["Al", 0.06, 9.31, -9.6], ["Al", -6.17, 5.9, -1.89], ["Al", -0.16, 11.48, -7.66], ["Al", -0.01, 9.31, -5.73], ["Al", -0.12, 13.48, -5.72], ["Al", -0.19, 11.47, -3.78], ["Al", 0.01, 9.26, -1.93], ["Al", 0.07, 13.44, -1.86], ["Al", 0.25, 11.46, 0.21], ["Al", 0.04, 9.26, 1.92], ["Al", 0.05, 13.55, 1.89], ["Al", -9.1, 15.19, -4.04], ["Al", -9.21, 13.04, -1.84], ["Al", -9.26, 17.28, -1.81], ["Al", -3.07, 7.63, 3.8], ["Al", 2.95, 13.08, -1.87], ["Al", -3.06, 9.7, 5.71], ["Al", -6.36, 18.81, -7.6], ["Al", -6.26, 16.79, -5.69], ["Al", -3.21, 9.84, -13.32], ["Al", -0.25, 3.91, -3.82], ["Al", 0.06, 1.69, -1.87], ["Al", -0.03, 5.91, -1.94], ["Al", 0.27, 3.67, 0.03], ["Al", -3.09, 12.96, -13.37], ["Al", -9.15, 9.68, -5.71], ["Al", 3.17, 7.61, -7.49], ["Al", 2.99, 5.51, -5.81], ["Al", 3.07, 9.73, -5.7], ["Al", 3.25, 7.6, -3.94], ["Al", -6.09, 9.31, -9.54], ["Al", -6.08, 13.46, -9.56], ["Al", -6.07, 11.4, -7.65], ["Al", -6.06, 9.3, -5.7], ["Al", -6.26, 13.63, -5.7], ["Al", -3.1, 15.21, -11.44], ["Al", -2.96, 13.14, -9.43], ["Al", -9.18, 9.71, -1.87], ["Al", -9.42, 15.21, -0.01], ["Al", -3.02, 20.66, -5.7], ["Al", -6.21, 5.86, -5.78], ["Al", -6.05, 18.94, -3.77], ["Al", -6.09, 16.83, -1.9], ["Al", -3.04, 9.64, -9.52], ["Ni", -9.18, 11.34, -3.77], ["Ni", -7.67, 13.23, -3.74], ["Ni", -7.61, 9.52, -3.79], ["Ni", -7.44, 11.39, -1.89], ["Ni", -4.67, 11.42, -1.94], ["Ni", -3.06, 18.97, -7.62], ["Ni", -7.67, 13.31, 0.01], ["Ni", -7.55, 9.49, -0.03], ["Ni", -7.45, 11.37, 1.83], ["Ni", -4.73, 11.43, 1.96], ["Ni", -6.24, 15.23, -7.62], ["Ni", -4.64, 17.07, -7.59], ["Ni", -4.6, 13.34, -7.58], ["Ni", -4.42, 15.2, -5.72], ["Ni", -1.65, 15.3, -5.72], ["Ni", -6.15, 15.19, -3.77], ["Ni", -4.52, 17.05, -3.8], ["Ni", -4.56, 13.33, -3.85], ["Ni", -4.29, 15.18, -1.86], ["Ni", -1.58, 15.18, -1.94], ["Ni", -6.08, 15.16, -0.02], ["Ni", -4.54, 17.04, 0.0], ["Ni", -4.43, 13.32, -0.02], ["Ni", -4.36, 15.1, 1.78], ["Ni", -1.69, 15.14, 2.08], ["Ni", -2.99, 19.03, -3.82], ["Ni", -1.49, 17.12, -3.79], ["Ni", -1.31, 19.03, -1.8], ["Ni", 1.35, 19.04, -1.88], ["Ni", -6.18, 7.54, -7.62], ["Ni", -4.58, 9.48, -7.63], ["Ni", -4.6, 5.64, -7.65], ["Ni", -4.41, 7.53, -5.7], ["Ni", -1.65, 7.59, -5.82], ["Ni", -6.09, 7.59, -3.8], ["Ni", -4.49, 9.46, -3.81], ["Ni", -4.58, 5.71, -3.84], ["Ni", -4.38, 7.55, -1.95], ["Ni", -1.69, 7.6, -1.83], ["Ni", -4.6, 9.45, 0.03], ["Ni", 1.49, 13.31, -7.62], ["Ni", -4.49, 7.56, 1.92], ["Ni", -1.67, 7.6, 1.92], ["Ni", -1.56, 13.24, -11.45], ["Ni", -1.58, 9.48, -11.48], ["Ni", -1.37, 11.33, -9.69], ["Ni", 1.36, 11.48, -9.45], ["Ni", -2.97, 11.43, -7.66], ["Ni", -1.49, 9.45, -7.68], ["Ni", -1.4, 11.3, -5.73], ["Ni", 1.29, 11.43, -5.71], ["Ni", -2.96, 11.44, -3.81], ["Ni", -1.56, 9.46, -3.81], ["Ni", -1.27, 11.34, -1.68], ["Ni", 1.34, 11.32, -1.98], ["Ni", -3.03, 11.36, 0.02], ["Ni", -1.46, 13.26, -0.01], ["Ni", -1.44, 9.49, 0.04], ["Ni", -3.01, 11.38, 3.83], ["Ni", -1.51, 13.35, 3.87], ["Ni", -1.45, 9.46, 3.82], ["Ni", -10.49, 15.13, -2.09], ["Ni", -7.88, 15.18, -1.89], ["Ni", -0.04, 15.16, -3.85], ["Ni", 1.48, 17.15, -3.82], ["Ni", 1.51, 13.26, -3.83], ["Ni", 1.62, 15.24, -2.01], ["Ni", -4.83, 18.94, -9.45], ["Ni", 0.02, 15.2, 0.02], ["Ni", 1.58, 17.09, -0.02], ["Ni", -7.48, 19.06, -5.6], ["Ni", -4.79, 18.96, -5.76], ["Ni", -3.04, 3.79, -3.83], ["Ni", -4.54, 13.26, 3.82], ["Ni", -1.33, 3.76, -1.76], ["Ni", 1.33, 3.89, -2.04], ["Ni", 3.03, 11.41, -7.61], ["Ni", -1.49, 5.65, 0.0], ["Ni", -1.52, 1.96, -0.02], ["Ni", -1.31, 3.76, 1.84], ["Ni", -7.77, 7.64, -5.6], ["Ni", 0.08, 7.54, -7.64], ["Ni", 1.54, 9.5, -7.63], ["Ni", 1.66, 7.63, -5.67], ["Ni", -0.09, 7.54, -3.83], ["Ni", 1.51, 9.47, -3.84], ["Ni", 1.55, 5.74, -3.87], ["Ni", 1.72, 7.58, -2.01], ["Ni", -4.65, 11.41, -9.54], ["Ni", 0.02, 7.56, 0.0], ["Ni", 1.52, 9.43, -0.04], ["Ni", -7.59, 9.51, -7.63], ["Ni", -7.44, 11.39, -5.71], ["Ni", -4.66, 11.45, -5.74], ["Ni", 3.08, 11.37, -3.82], ["Ni", 4.53, 13.31, -3.78], ["Ni", -4.48, 13.3, -11.38], ["Ni", -4.43, 15.22, -9.47], ["Ni", -1.67, 15.26, -9.62], ["Ni", -9.11, 3.83, -7.64], ["Ni", -4.71, 20.78, -7.57], ["Ni", -1.36, 11.31, -13.24], ["Ni", -4.78, 3.84, -5.89], ["Ni", -6.1, 7.62, -11.42], ["Ni", -4.53, 9.43, -11.38], ["Ni", -7.7, 17.12, -3.74], ["Ni", -4.45, 7.55, -9.51], ["Ni", -1.62, 7.55, -9.53]]}, "notes_on_the_results": {"doubts": ["A cell changed its shape by 6%, which a film's surroundings might not allow."]}, "run_times": ["relaxations with the learned potential PET-MAD, and not DFT, 4 runs (180 to 192 atoms): 34 to 50 s each on 4 vCPUs (AMD EPYC, Intel Xeon).", "PBEsol test for moments, in VASP, 4 runs (180 to 192 atoms): 1,169 to 1,714 s each on 32 vCPUs (AMD EPYC).", "PBEsol relaxation, in VASP, 4 runs (180 to 192 atoms): 362 to 3,219 s each on 32 vCPUs (AMD EPYC, Intel Xeon).", "r²SCAN single point with optical matrix elements, in VASP, 6 runs (180 to 192 atoms): 1,175 to 3,172 s each on 32 vCPUs (AMD EPYC, Intel Xeon).", "PBEsol single point with optical matrix elements, in VASP, 6 runs (180 to 192 atoms): 1,094 to 2,268 s each on 32 vCPUs (AMD EPYC, Intel Xeon).", "LDA single point with optical matrix elements, in VASP, 6 runs (180 to 192 atoms): 906 to 2,141 s each on 32 vCPUs (AMD EPYC, Intel Xeon)."]}